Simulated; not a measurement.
{"formula": "TlSO2Cl", "space_group": "P2_1", "property": "spin–orbit splittings at the band edges", "method": {"name": "r²SCAN with spin–orbit coupling", "program": "dft", "known_error": "In our tests on 11 semiconductors with no atom heavier than tellurium, r²SCAN's split-off energies were typically 5% under the measured ones (in Carrier and Wei, arXiv:cond-mat/0403409), while its gaps are usually too narrow, and its spin splittings have had only one test against measurement (Sakano et al., arXiv:1205.3005)."}, "notes": ["The bands, and so the gap, were made self-consistent with spin–orbit coupling, with no atom moved.", "Coordinates of k are in the reciprocal axes of the conventional cell.", "The remaining notes are on the crystal's structure and ground state.", "The gap in r²SCAN+rVV10 is typically 20 to 30% too narrow, by our tests."], "caution": "The crystal's structure or ground state is in some doubt; see the notes after the results.", "values": {"r²SCAN_gap_without_the_coupling_eV": 2.76, "r²SCAN_gap_with_the_coupling_eV": 2.69, "valence_top_at": "near k = (0.28, 0, −0.06)", "conduction_bottom_at": "near k = (0.42, 0, −0.67)", "valence_spin_splitting_meV": 35, "conduction_spin_splitting_meV": 83}, "structure": {"cell": {"a": 5.057, "b": 6.626, "c": 7.584, "beta": 115.39}, "sites": [["Tl", "2a", 0.1201, 0, 0.2754], ["S", "2a", 0.3993, 0.0801, 0.8755], ["Cl", "2a", 0.3485, 0.7716, 0.6584], ["O", "2a", 0.1179, 0.0677, 0.8853], ["O", "2a", 0.4152, 0.2431, 0.7512]], "relaxed_in": "r²SCAN+rVV10", "starting_structure": "a calculated one, made by putting other elements into a structure from the Materials Project or the Crystallography Open Database and relaxing it with the learned potential PET-OMat"}, "ground_state": {"method": "r²SCAN+rVV10", "program": "dft", "energy_above_hull_meV_per_atom": 71, "magnetic_order": "none"}, "notes_on_the_results": {"notes": ["Without the coupling, neither edge is a threefold level that lies clear of the other bands, so no split-off energy is given.", "Spins at the valence edge: the band's two branches lie 35 meV apart, with their spins along [1 0 −3]. The edge is a valley away from the k-points at which time reversal makes them meet, so it has no linear coefficient. Of such points the band comes nearest to the edge at the zone-boundary point k = (0.5, 0.5, −0.5), 55 meV lower, near which its branches part by 2αk, with α of 0.35 eV Å along [0 1 0] and next to nothing across it.", "Spins at the conduction edge: the band's two branches lie 83 meV apart, with their spins along [1 0 −2]. The edge is a valley away from the k-points at which time reversal makes them meet, so it has no linear coefficient. Of such points the band comes nearest to the edge at the zone-boundary point k = (0.5, 0, −0.5), 27 meV higher, near which its branches part by 2αk, with α of 0.30 eV Å along [1 0 1], 0.11 along [0 1 0], and next to nothing at right angles to both.", "The remaining notes are on the crystal's structure and ground state.", "The crystal's relaxation moved far from the starting structure."]}, "run_times": {"this_property": ["r²SCAN single point, 2 runs (10 atoms): 10 s (40 k-points) and 33 s (160 k-points) on 4 vCPUs.", "r²SCAN single point with band energies (10 atoms, 40 k-points, bands at 104 k-points): 7 s on 16 vCPUs (AMD EPYC).", "r²SCAN single point with band energies, 2 runs (10 atoms, 40 k-points): 12 s (bands at 20 k-points) and 15 s (bands at 34 k-points) on 4 vCPUs (AMD EPYC).", "r²SCAN+SOC single point with band energies (10 atoms, 40 k-points, with a search for the band edges over many further k-points): 20 s on 16 vCPUs (AMD EPYC).", "Together these used 12 vCPU-minutes."]}}